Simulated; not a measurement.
{"formula": "Fe0.5Y0.5Pd3", "space_group": "Pm-3m", "property": "random alloy", "of": {"alloy": "Fe1-xYxPd3", "x": 0.5}, "method": {"name": "r²SCAN on a special quasirandom cell of 64 atoms, at 0 K and without the entropy of mixing", "program": "The DFT code, and icet 4.0 for the arrangement", "known_error": "We have no test on such alloys, and in our tests on eight alloys of two metals, the mixing energy missed the measured or fitted one by 17 meV per atom on average, and by 48 in Cu–Au."}, "notes": ["In our tests on metals, r²SCAN made strong magnets' moments 14% too large on average, and gave moments to many that have no magnetic order, which can also shift a mixing energy.", "The distances are means over each shared site's 12 nearest atoms.", "r²SCAN puts the magnetic metals Cr, Fe and Co too low in energy beside many of their compounds, so one that has been made can seem unstable, most of all where that element is among its competing phases. In our tests, the formation energies of CoSb, Co₂P, Zr₂Co, HfCo₂, FeGe, FeSi and Cr₃Si lay about 0.1 to 0.2 eV per atom above measured ones, but those of Pt's alloys with Cr or Fe (CrPt₃, FePt, FePt₃ and Fe₃Pt) lay about as far below."], "structure": {"cell": {"a": 3.984}, "sites": [[{"Fe": 0.5, "Y": 0.5}, "1a", 0, 0, 0], ["Pd", "3c", 0, 0.5, 0.5]], "relaxed_in": "r²SCAN", "starting_structure": "one between the relaxed FePd3 and YPd3, both begun in the structure of FePd3, which is a calculated one from the Materials Project"}, "values": {"mixing_energy_meV_per_atom": 33.6, "interaction_parameter_eV_per_shared_site": 0.538, "formation_energy_eV_per_atom": -0.486, "net_spin_moment_μB_per_atom": 0.55, "mean_sizes_of_spin_moments_in_atomic_spheres_μB": {"Fe": 3.62, "Pd": 0.17}, "density_g_per_cm3": 10.29, "volume_Å3_per_atom": 15.81, "volume_above_vegards_law_percent": 0.4, "mean_nearest_neighbour_distances_Å": {"Fe–Pd": 2.77, "Y–Pd": 2.87}}, "ground_state": {"method": "r²SCAN", "program": "dft", "energy_above_hull_meV_per_atom": 34}, "notes_on_the_results": {"notes": ["The mixing energy takes the end members on the cell's own k-points, and would be 33.7 meV per atom with them on their usual meshes. In our tests on small cells of metals, the k-points left errors of up to 4 meV per atom in the mixing energy.", "The cell's spins were started in the ferromagnetic order that was found for FePd3. No other start was tried, so a lower state may exist, and a real alloy's spins may be disordered. The mixing energy is taken from each end member's own lowest state, which for YPd3 has no moments.", "The structure is the supercell's average, in FePd3's symmetry, and the atoms lie up to 0.14 Å from its sites. A learned potential took the relaxation's first steps, and DFT finished it.", "The formation energy is relative to ferromagnetic bcc Fe, hcp Y (ferromagnetic in r²SCAN, unlike the real metal; the moments lower that metal by about 40 meV per Y atom) and fcc Pd (ferromagnetic in r²SCAN, unlike the real metal; the moments lower that metal by about 10 meV per Pd atom)."]}, "run_times": {"this_property": ["r²SCAN single point, 10 runs: from 3 s (4 atoms, 256 k-points, spin-polarised) to 41 s (16 atoms, 256 k-points, spin-polarised, light settings) on 4 vCPUs, summing to 2.1 min.", "r²SCAN relaxation, 3 runs (spin-polarised, 5 steps): from 14 s (4 atoms, 686 k-points) to 55 s (4 atoms, 3,456 k-points) on 4 vCPUs, summing to 97 s.", "r²SCAN single point (4 atoms, 686 k-points, spin-polarised, light settings): 8 s on 4 vCPUs (AMD EPYC).", "r²SCAN single point with band energies (4 atoms, 3,456 k-points, bands at 140 k-points, spin-polarised): 20 s on 4 vCPUs (Intel Xeon Platinum 8375C).", "The learned potential PET-MAD, first guess at the structure, which DFT may not use (4 atoms): 11 s on 4 vCPUs (AMD EPYC).", "r²SCAN single point, 6 runs (4 atoms): from 3 s (128 k-points, spin-polarised) to 7 s (2,000 k-points, spin-polarised) on 4 vCPUs (AMD EPYC), summing to 28 s.", "r²SCAN single point (64 atoms, 5×5×5 k-mesh, spin-polarised): 11 min on 16 vCPUs (AMD EPYC).", "r²SCAN relaxation, 2 runs (4 atoms): 4 s (9×9×9 k-mesh, 2 steps) and 9 s (3,456 k-points, 4 steps) on 4 vCPUs (AMD EPYC).", "r²SCAN relaxation (64 atoms, 48 k-points, spin-polarised, 3 steps): 5.7 min on 16 vCPUs (AMD EPYC).", "r²SCAN single point with band energies (4 atoms, 686 k-points, bands at 140 k-points): 5 s on 4 vCPUs (AMD EPYC).", "The learned potential PET-OMat, relaxations of the shaken end members, with the choice of their supercell (64 atoms): 23 s on 4 vCPUs (AMD EPYC).", "icet and the learned potential PET-OMat, search for a special quasirandom structure, and its relaxation to start DFT from (64 atoms): 32 s on 4 vCPUs (AMD EPYC).", "Together these used 4.8 vCPU-hours.", "Its runs, timed or not, include those on its pure end members."]}}